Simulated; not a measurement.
{"conductor": "TiSi2 (C54)", "space_group": "Fddd", "boundary": "(131) twin boundary", "disorientation_deg": 67, "guest": "F as an interstitial", "series": ["The resistance that guests add to the (131) twin boundary of TiSi2 (C54)", "The resistance that F adds to conductors' grain boundaries"], "method": "Landauer transmission at zero bias between two semi-infinite perfect crystals, from plane-wave PAW DFT in our DFT code, in r²SCAN, PBEsol and LAK (the meta-GGA of Lebeda, Aschebrock and Kümmel), all on one structure. The junction's potential comes from a slab of 133 atoms, with about 15 Å or more of each crystal, k-points that span 38 Å or more, a Gaussian smearing of 0.1 eV and no search for lower electronic states. Each crystal's potential comes from a bulk run of its own. The plane waves fade out smoothly around 570 eV in r²SCAN, 510 eV in PBEsol and 570 eV in LAK. The conductance per area, G, is averaged over the electrons' energies at 300 K, with the atoms at rest, and is summed over 709 inequivalent k-points in r²SCAN, which the program refined. With G₁ and G₂ the perfect crystals' ballistic conductances, the specific resistance is 1/G − (1/G₁ + 1/G₂)/2, a formula that takes the arriving electrons' directions to be randomised. 1 fΩ m² is 10⁻¹⁵ Ω m². Those sizes and methods are of the cell with 2.74 guests per nm². The clean boundary has the same cutoffs, in its own repeat.", "structure_found_by": "The clean boundary is flat, ordered and at 0 K. 1,175 trials on interatomic potentials, ranked by the learned potential PET-MAD, proposed its forms, at the crystal's own composition. r²SCAN relaxed the best in a periodic bicrystal, whose boundaries are about 14 Å apart, and this is the lowest that ended soundly, or the simplest that ties with it. It was then set between two perfect crystals at r²SCAN's lattice, which were held at the offset of that bicrystal's grains, and r²SCAN relaxed the 21 Å between them again, in a slab with about 7 Å or more of each. At 1.37 guests per nm², a learned potential proposed the guest's sites, r²SCAN relaxed 6 of them, and the lowest sound one was taken. Each denser cell starts from that site in a smaller repeat, with no new search, so it needn't be the lowest form at its coverage, and whether it would form wasn't calculated. Every cell was relaxed as a bicrystal with guests at one of its two boundaries, whose grains could part and slide, and then between perfect crystals as the clean one was. The guests are an ordered array, and not a random one. The dilute guest had no moment over 0.1 μB, so no cell has spin.", "tests": "On 15 ordered grain boundaries in 11 conductors, 25 Å of each crystal in the slab changed the resistance by at most 0.5%. Relaxing a region about 10 Å thicker around each of those boundaries changed its resistance by at most 2%. As a second code, SIESTA with TBtrans repeated 200 of our smaller ordered boundaries in PBEsol, on the same structures and by the same formula. Of those, 95 had a guest, and 183 were drawn at random. It gave no result on 2 more. Our DFT code's whole resistance differed from SIESTA's by a median 1.3%, and by at most 20%. In seven null tests, in which the guest was the host's own atom in a shaken supercell, the resistance came within 1.5% of the clean boundary's, and our margin for a real change is twice that. Without the refined run, what the guests add in the main method moved by a median 0.2% of the clean boundary's resistance, and by at most 3%, in 51 cells of 19 cases. A null test at copper's coherent twin was then 3.6% off, so without that run the margin is 7% at a boundary that reflects under a tenth.", "lab_check": "We found no usable measurement of what a known amount of an impurity adds to a boundary's resistance. On elemental metals' clean boundaries this method missed its lab check, as in earlier studies, since real polycrystals resisted up to several times as much.", "the_dilute_site": {"about": "In r²SCAN, PBEsol and RPBE, on r²SCAN's structures, scaled to each method's lattice, at a fixed length and at 0 K. A negative energy favours the boundary over the guest's lowest such site in the bulk. In 20 tests, twice the area moved such an energy by about 0.04 eV on average (3 to 6% of the mean size), and by 0.2 eV at most. The lab check above isn't of these energies.", "sort": "an added atom", "distance_from_the_boundary's_plane_A": 0.51, "segregation_energy_eV": {"r²SCAN": -1.0, "PBEsol": -1.05, "RPBE": -0.98}}, "by_coverage": [{"guests_per_nm2": 1.37, "guests'_spacing_along_their_rows_and_between_those_A": [8.3, 8.8], "doubts": ["Some of these results are doubtful; see the notes after them."], "results": {"r²SCAN": {"specific_resistance_fOhm_m2": 1.87, "conductance_per_fOhm_m2": 0.2876, "perfect_crystal's_ballistic_conductance_per_fOhm_m2": 0.624, "percent_of_channels_reflected": 53.9, "program's_estimate_of_the_k_sum's_error_in_the_conductance_percent": 0.7}, "PBEsol": {"specific_resistance_fOhm_m2": 1.87, "conductance_per_fOhm_m2": 0.2882, "perfect_crystal's_ballistic_conductance_per_fOhm_m2": 0.623, "percent_of_channels_reflected": 53.8, "program's_estimate_of_the_k_sum's_error_in_the_conductance_percent": 0.7}, "LAK": {"specific_resistance_fOhm_m2": 1.86, "conductance_per_fOhm_m2": 0.2901, "perfect_crystal's_ballistic_conductance_per_fOhm_m2": 0.628, "percent_of_channels_reflected": 53.8, "program's_estimate_of_the_k_sum's_error_in_the_conductance_percent": 0.8}}, "clean_boundary's_specific_resistance_fOhm_m2": {"r²SCAN": 1.94, "PBEsol": 1.92, "LAK": 1.91}, "added_resistance_fOhm_m2": {"r²SCAN": -0.07, "PBEsol": -0.05, "LAK": -0.05}, "added_as_percent_of_the_clean": {"r²SCAN": -4, "PBEsol": -3, "LAK": -3}, "agreement": "The change is within our margin of 3% in some of the methods.", "in_r²SCAN": {"guest's_neighbours_within_1.25_times_its_shortest_bonds_A": {"Si": [1.83, 2.42, 2.45], "Ti": [2.09, 2.1]}, "widening_over_the_clean_boundary_A": 0.14, "grains'_slide_from_the_start_A": 0.02, "largest_change_in_a_distance_under_3.5_A_from_the_start_A": 0.05, "guest's_Bader_charge_e": -0.94}, "notes_on_the_results": {"doubts": ["In r²SCAN and PBEsol and LAK this cell or the clean one lacks the second, refined self-consistent run, so their difference is less sure."]}}, {"guests_per_nm2": 2.74, "guests'_spacing_along_their_rows_and_between_those_A": [4.9, 7.5], "doubts": ["Some of these results are doubtful; see the notes after them."], "results": {"r²SCAN": {"specific_resistance_fOhm_m2": 1.92, "conductance_per_fOhm_m2": 0.2842, "perfect_crystal's_ballistic_conductance_per_fOhm_m2": 0.624, "percent_of_channels_reflected": 54.5, "program's_estimate_of_the_k_sum's_error_in_the_conductance_percent": 0.7}, "PBEsol": {"specific_resistance_fOhm_m2": 1.89, "conductance_per_fOhm_m2": 0.2864, "perfect_crystal's_ballistic_conductance_per_fOhm_m2": 0.623, "percent_of_channels_reflected": 54.0, "program's_estimate_of_the_k_sum's_error_in_the_conductance_percent": 0.7}, "LAK": {"specific_resistance_fOhm_m2": 1.9, "conductance_per_fOhm_m2": 0.2867, "perfect_crystal's_ballistic_conductance_per_fOhm_m2": 0.629, "percent_of_channels_reflected": 54.4, "program's_estimate_of_the_k_sum's_error_in_the_conductance_percent": 0.7}}, "clean_boundary's_specific_resistance_fOhm_m2": {"r²SCAN": 1.94, "PBEsol": 1.92, "LAK": 1.91}, "added_resistance_fOhm_m2": {"r²SCAN": -0.03, "PBEsol": -0.03, "LAK": -0.01}, "added_as_percent_of_the_clean": {"r²SCAN": -1, "PBEsol": -2, "LAK": -1}, "agreement": "The change is within our margin of 3% in every method.", "in_r²SCAN": {"guest's_neighbours_within_1.25_times_its_shortest_bonds_A": {"Si": [1.83, 2.45], "Ti": [2.11, 2.12]}, "widening_over_the_clean_boundary_A": 0.28, "grains'_slide_from_the_start_A": 0.08, "largest_change_in_a_distance_under_3.5_A_from_the_start_A": 0.24, "guest's_Bader_charge_e": -0.94}, "notes_on_the_results": {"doubts": ["In r²SCAN and PBEsol and LAK this cell or the clean one lacks the second, refined self-consistent run, so their difference is less sure."]}}], "the_boundary": {"about": "In r²SCAN, for the clean boundary in the periodic bicrystal. A bond joins unlike atoms within 3.47 Å. An atom is disturbed if its neighbours lie, as a root mean square, over a tenth of the shortest bond from their places in either grain.", "lattice_constants_A": [4.779, 8.228, 8.521], "energy_J_m2": 0.543, "excess_volume_A3_per_A2": -0.03, "repeat's_area_A2": 36.6, "the_boundary's_plane_is": "no mirror or glide plane", "disturbed_atoms_per_nm2": 32.8, "net_bonds_missing_per_nm2": 2.7, "shortest_distances_A": {"bicrystal": {"Si–Si": 2.42, "Si–Ti": 2.49, "Ti–Ti": 3.11}, "bulk": {"Si–Si": 2.52, "Si–Ti": 2.55, "Ti–Ti": 3.19}}}, "structure_at_2.74_guests_per_nm2": {"guest's_place_among_the_atoms_between_counted_from_0": 27, "repeat_in_the_plane_A": [[4.885, 0.0, 0.0], [1.3787, 7.4844, 0.0]], "lower_crystal": {"fills_the_heights_below_A": 2.972, "vectors_A": [[-4.885, 0.0, 0.0], [-1.3787, -7.4844, 0.0], [-2.5475, -3.482, 2.2912]], "atoms_A": [["Ti", 2.496, 3.425, 12.423], ["Ti", 3.77, 4.035, 9.559], ["Si", 5.044, 3.91, 5.578], ["Si", 5.044, 5.38, 7.812], ["Si", 3.77, 2.508, 7.239], ["Si", 3.77, 5.561, 11.878]]}, "atoms_between_A": [["Si", 3.875, 4.862, 3.235], ["Ti", 5.045, 2.388, 3.262], ["Si", 2.705, 7.391, 3.292], ["Si", 1.432, 5.997, 4.955], ["Ti", 2.602, 3.515, 4.979], ["Si", 3.768, 1.039, 5.007], ["Si", 1.325, 1.375, 5.514], ["Ti", 3.872, 6.386, 5.552], ["Si", 5.046, 3.914, 5.571], ["Si", 3.762, 2.513, 7.21], ["Ti", 0.059, 0.031, 7.281], ["Si", 2.604, 5.041, 7.307], ["Si", 5.046, 5.384, 7.817], ["Ti", 1.313, 2.909, 7.842], ["Si", 2.503, 0.42, 7.858], ["Si", 4.888, 1.541, 9.546], ["Si", 2.638, 6.503, 9.541], ["Ti", 3.789, 4.034, 9.562], ["Si", 2.379, 1.945, 9.985], ["Si", 1.356, 4.442, 10.161], ["Ti", 5.069, 6.871, 10.208], ["Ti", 1.325, 0.572, 11.855], ["Si", 4.997, 3.223, 11.882], ["Si", 3.706, 1.259, 11.91], ["Si", 3.804, 5.671, 12.179], ["Si", 1.38, 5.718, 12.317], ["Ti", 2.528, 3.418, 12.512], ["F", 4.722, 0.762, 13.342], ["Ti", 4.968, 4.5, 14.281], ["Si", 3.708, 6.888, 14.411], ["Si", 1.299, 2.261, 14.608], ["Ti", 3.668, 1.561, 14.999], ["Si", 2.59, 4.195, 15.024], ["Si", 1.261, 6.525, 15.102], ["Ti", 1.212, 0.493, 16.622], ["Si", 3.785, 5.52, 16.673], ["Si", 4.867, 2.967, 16.76], ["Si", 2.45, 2.636, 17.221], ["Ti", 1.331, 5.064, 17.272], ["Si", 3.664, 0.097, 17.318], ["Si", 4.932, 1.484, 18.971], ["Ti", 3.75, 3.953, 18.984], ["Si", 2.577, 6.436, 19.02], ["Si", 5.023, 6.092, 19.532], ["Ti", 2.488, 1.087, 19.557], ["Si", 1.312, 3.568, 19.605], ["Si", 2.587, 4.967, 21.246], ["Ti", 1.415, 7.441, 21.271], ["Si", 3.755, 2.431, 21.311], ["Si", 1.313, 2.091, 21.822], ["Ti", 5.028, 4.567, 21.849], ["Si", 3.86, 7.047, 21.883], ["Si", 3.755, 0.96, 23.539], ["Ti", 2.588, 3.442, 23.568], ["Si", 1.419, 5.915, 23.592]], "upper_crystal": {"fills_the_heights_above_A": 23.857, "vectors_A": [[4.885, 0.0, 0.0], [1.3787, 7.4844, 0.0], [2.5475, 3.482, 2.2912]], "atoms_A": [["Ti", 3.862, 4.049, 26.434], ["Ti", 2.588, 3.439, 23.57], ["Si", 1.314, 3.563, 19.589], ["Si", 1.314, 2.093, 21.823], ["Si", 2.588, 4.965, 21.251], ["Si", 2.588, 1.912, 25.89]]}}, "run_times": ["r²SCAN relaxation between two leads, in our DFT code (90 atoms): 16 s on one H200.", "r²SCAN relaxation of a bicrystal and its third vector, in our DFT code, 2 runs (144 to 145 atoms): 138 to 169 s each on 32 vCPUs (AMD EPYC, AMD EPYC 9755).", "r²SCAN relaxation between two leads, in our DFT code, 2 runs (91 to 181 atoms): 224 to 330 s each on 32 vCPUs (AMD EPYC).", "r²SCAN transmission in our DFT code, 3 runs (132 to 265 atoms): 1,655 to 6,321 s each on 32 vCPUs (AMD EPYC 9755, Intel Xeon).", "PBEsol transmission in our DFT code, 3 runs (132 to 265 atoms): 1,427 to 12,234 s each on 32 vCPUs (AMD EPYC 9755, Intel Xeon).", "LAK transmission in our DFT code, 3 runs (132 to 265 atoms): 1,903 to 5,251 s each on 32 vCPUs (AMD EPYC, Intel Xeon).", "r²SCAN relaxation of a bicrystal and its third vector, in our DFT code, 2 runs (72 to 73 atoms): 89 to 148 s each on 16 vCPUs (AMD EPYC, Intel Xeon 6975P-C)."]}